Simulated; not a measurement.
{"formula": "SmRh", "space_group": "Pm-3m", "property": "plasma frequency and Fermi velocity", "method": {"name": "r²SCAN", "program": "Our DFT code and BoltzTraP2 26.3.1", "known_error": "In our tests on 28 metals, its plasma frequencies missed the measured ones by 13% in the median and were mostly too high, most of all in the magnets Fe and FeSn, at 1.7 and 2.6 times the measured."}, "notes": ["BoltzTraP2 interpolated the bands from 2660 irreducible k-points. The sums over the Fermi surface are at 300 K, without spin–orbit coupling. The plasma frequency is Drude's, unscreened. All electrons are taken to have one mean free path λ, which isn't calculated. Correlations that make electrons heavier are left out.", "The remaining notes are on the crystal's structure and ground state.", "A real form can lie above another if it is made at high pressure or temperature. DFT can also misrank two forms, as r²SCAN puts rutile above anatase, and hcp Co above bcc.", "Sm is calculated as trivalent, with its 4f electrons held in the core, so their moment and levels are left out. Its PAW file is pslibrary's, regenerated with an added f projector that was set by agreement with VASP."], "structure": {"cell": {"a": 3.477}, "sites": [["Sm", "1a", 0, 0, 0], ["Rh", "1b", 0.5, 0.5, 0.5]], "relaxed_in": "r²SCAN", "starting_structure": "a measured one from the Crystallography Open Database"}, "values": {"plasma_frequency_eV": 4.04, "rms_fermi_velocity_1e5_m_per_s": 4.49, "resistivity_times_mean_free_path_1e-16_ohm_m2": 15.9}, "ground_state": {"method": "r²SCAN", "program": "our DFT code", "energy_above_hull_meV_per_atom": 8, "magnetic_order_without_4f_moments": "none"}, "notes_on_the_results": {"notes": ["On their own k-mesh, these sums have 0.65 states per eV and atom at the Fermi level.", "The remaining notes are on the crystal's structure and ground state.", "The crystal lies 8 meV per atom above another structure of this formula, one built by analogy with a form of CeRh, in space group Cmcm."]}, "run_times": {"this_property": ["Our DFT code, r²SCAN single point with band energies, 9 runs (2 atoms, 11×11×11 k-mesh): from 5 s (bands at 84 k-points) to 19 s (bands at 2,660 k-points) on 4 vCPUs, summing to 88 s.", "BoltzTraP2, band interpolation and Boltzmann transport, 5 runs (2 atoms, 3 bands): from 9 s (84 irreducible k-points) to 86 s (2,660 irreducible k-points) on 4 vCPUs (AMD EPYC), summing to 2.3 min.", "Together these used 15 vCPU-minutes."]}}